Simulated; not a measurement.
{"fragment": "Ni(cyclo[CCHCHCHCH])Cp", "formula": "NiC10H9", "abbreviations": {"Cp": "cyclopentadienyl, C5H5"}, "face": "NiAl(110)", "about": "Part of a network of reactions for the thermal atomic layer deposition of NiAl on itself. The slab was cut from the crystal at rev-vdW-DF2's lattice (a = 2.881 Å), and is 6.2 Å thick, with its lowest 50% of atoms held and Al and Ni outermost. In rev-vdW-DF2 it had the lowest surface energy of 8 endings of 5 low-index faces that aren't polar, each in its smallest cell, at chemical potentials midway between those of the film's equilibria with its two neighbouring solids. In rev-vdW-DF2's tests of this slab with Cl, CO and an adatom, a finer k-mesh than the energies' moved an energy of adsorption by up to 0.02 eV (1.2%), a wider cell (where the site was the same) by 0.01 eV (1.1%), and more held layers by 0.04 eV (2.9%), where the percentages are of those energies' mean size.", "method": "Plane-wave PAW DFT. rev-vdW-DF2 made the structures and vibrations, from starts that learned potentials proposed, and r²SCAN+rVV10, optB88-vdW and RPBE are single points on those structures. optB88-vdW is close kin to rev-vdW-DF2, so their agreement shows little, and RPBE has no dispersion, so it binds large fragments too weakly. A star marks what is adsorbed. Each fragment is alone in its cell on a clean face, where a film that grows is crowded and rough. Energies are electronic, with no zero-point energy unless they say so. The slab is Al56Ni56, with its lowest 56 atoms held, in a cell of 1.64 nm² by 25 Å, with a dipole correction. Its k-mesh is 2×2 shifted for structures and 3×3 for energies, which are extrapolated from a Gaussian smearing of 0.2 eV. Each energy had a search for lower electronic states. rev-vdW-DF2's also tested for a magnet, and the other methods have spin only where it found one. Free molecules and solids were relaxed in rev-vdW-DF2 too, in cells and meshes of their own, and each method has one cutoff for them and the slab. Atoms count as bonded within 1.22 times the sum of their covalent radii plus 0.1 Å, and hollows of different stacking aren't told apart. Wavenumbers are with the slab held still, so by the reduced mass the stretch of a bond to one of its atoms is too low, by up to about half where that atom is much the lighter.", "search": "The learned potential PET-MAD relaxed 64 starts, which were made by docking it at random sites. It then tried 32 changes to the lowest. Another learned potential relaxed 96 more starts. DFT relaxed 4 of the proposed structures.", "known_errors": ["Against 9 binding energies of H, O and small molecules on Ru, Rh and Ir, derived from measurements, the mean absolute error was 0.33 eV (29% of the mean size) in rev-vdW-DF2, 0.49 (43%) in r²SCAN+rVV10, 0.33 (29%) in optB88-vdW and 0.29 (25%) in RPBE. In rev-vdW-DF2, all of them were too strong. RPBE's error is mostly that of NH₃ and two alkanes, which it binds too weakly or not at all. In rev-vdW-DF2, 7 differences between them of over 0.2 eV (0.61 on average) were 25% off, and 100% had the right sign. So rev-vdW-DF2 missed our pass mark (0.2 eV and 25%, with differences under 50% off and 85% right in sign). Trends between faces are barely tested. No measured case had a halogen, a precursor or a large ligand, or was on Mo or a compound.", "In all 26 whole reactions that were checked against tabulated enthalpies (of metal halides, carbonyls and RuO₄), all four methods put the way from the gaseous precursor to the film too far uphill, by a mean 1.6 to 1.9 eV a molecule (47% to 57% of the mean size). Their spread doesn't show this error, and how it's shared among the steps is unknown.", "A random 75 early fragments were searched again, about three times as hard and from another seed. In rev-vdW-DF2 that found a state over 0.1 eV lower (3% of a mean formation energy) in 6 of them, by at most 0.8 eV. The larger ones among them had had about 50 to 65 starts on PET-MAD, where later ones have 112."], "first_starts_that_became_something_else_on_PET-MAD": {"Ni([CH]1[CH][CH][C]([CH]2[CH][CH][CH][CH]2)[CH]1)*": 1, "Ni(cyclo[CCCHCHCH])(Cp)* + H*": 1}, "formation_energy_eV": {"reaction": "Ni(solid) + 10 CH4(g) → Ni(cyclo[CCHCHCHCH])(Cp)* + 15.5 H2(g)", "rev-vdW-DF2": 11.06, "r²SCAN+rVV10": 12.33, "optB88-vdW": 11.11, "RPBE": 14.01, "range": "2.95 eV, 24% of their mean size (1.27 eV without RPBE)", "signs": "agree"}, "in_rev-vdW-DF2": {"bonded": "Ni to 2 Al and 2 Ni; C to 1 Al and 1 Ni (×2); C to 1 Ni; C to 1 Al", "bonds_to_the_slab_Å": {"Ni1–Ni(s)": [2.46, 2.65], "Ni1–Al(s)": [2.68, 2.73], "C12–Ni(s)": [1.99], "C12–Al(s)": [2.54], "C13–Ni(s)": [2.16], "C13–Al(s)": [2.54], "C15–Ni(s)": [2.31], "C19–Al(s)": [2.23]}, "own_bonds_Å": {"Ni1–C2": 2.13, "Ni1–C4": 2.14, "C2–C4": 1.43, "Ni1–C6": 2.11, "C4–C6": 1.42, "Ni1–C8": 2.15, "C6–C8": 1.44, "Ni1–C10": 2.16, "C2–C10": 1.44, "C8–C10": 1.41, "Ni1–C12": 1.94, "C12–C13": 1.48, "C13–C15": 1.45, "C15–C17": 1.41, "C12–C19": 1.46, "C17–C19": 1.42}, "bader_charge_e": -1.04, "bader_charges_e": {"Ni1": 0.12, "C2": -0.12, "C4": -0.1, "C6": -0.09, "C8": -0.09, "C10": -0.12, "C12": -0.33, "C13": -0.25, "C15": -0.12, "C17": -0.08, "C19": -0.35}, "work_function_eV": {"clean": 4.87, "with_it": 4.17}, "d_band_centre_of_the_bonded_atoms_when_clean_eV": -1.54, "largest_move_of_a_slab_atom_Å": 0.2, "wavenumbers_cm-1": "44 50 71 93 104 120 134 149 230 246 258 262 300 335 365 559 564 571 604 734 739 776 783 788 806 810 814 827 839 861 877 892 961 978 1006 1007 1040 1043 1048 1061 1103 1107 1215 1247 1274 1325 1336 1360 1371 1394 1424 2956 3093 3113 3120 3127 3128 3134 3143 3151", "poses_and_their_eV_above_it_on_the_structures_mesh": [["Ni to 2 Al and 2 Ni; C to 1 Al and 1 Ni (×2); C to 1 Ni; C to 1 Al", 0.0], ["Ni to 2 Al and 1 Ni; C to 1 Al and 1 Ni; C to 1 Ni (×2); C to 1 Al", 0.05]], "structure_Å": "Ni1 0.00 0.00 1.85; C2 1.45 1.17 2.87; H3 2.34 1.64 2.45; C4 1.40 -0.13 3.46; H5 2.22 -0.84 3.53; C6 0.07 -0.32 3.93; H7 -0.32 -1.22 4.41; C8 -0.69 0.88 3.68; H9 -1.73 1.04 3.94; C10 0.17 1.80 3.04; H11 -0.09 2.81 2.74; C12 -1.25 -1.47 1.67; C13 -2.73 -1.37 1.77; H14 -3.19 -0.42 2.09; C15 -3.25 -2.64 2.24; H16 -4.27 -2.82 2.56; C17 -2.15 -3.48 2.52; H18 -2.21 -4.49 2.92; C19 -0.95 -2.82 2.15; H20 0.05 -3.18 2.39; Al(s) -1.02 1.72 0.06; Al(s) 1.36 -1.51 0.04; Ni(s) -1.11 -0.80 -0.20; Ni(s) 1.39 0.98 -0.18; Al(s) -0.94 -3.34 -0.03; Al(s) -3.47 0.17 -0.11; Ni(s) -3.45 -2.32 -0.03"}, "notes_on_the_results": {"doubts": ["It has a ring that lies on the slab, and holds its Ni by only one carbon, so it's well on the way to splitting."]}, "run_times": ["a search for a fragment's poses with the learned potential PET-MAD (132 atoms): 593 s on 16 vCPUs (AMD EPYC).", "relaxations with a learned potential, and not DFT (132 atoms): 25 s on one shared H100.", "rev-vdW-DF2 relaxation of a slab, 5 runs (112 to 132 atoms): 39 to 500 s each on 16 vCPUs (AMD EPYC).", "rev-vdW-DF2 single point on a slab, with a search for lower electronic states, 4 runs (112 to 132 atoms): 30 to 342 s each on 16 vCPUs (AMD EPYC).", "r²SCAN+rVV10 single point on a slab, with a search for lower electronic states, 2 runs (112 to 132 atoms): 181 to 243 s each on 16 vCPUs (AMD EPYC).", "optB88-vdW single point on a slab, with a search for lower electronic states, 2 runs (112 to 132 atoms): 49 to 80 s each on 16 vCPUs (AMD EPYC).", "RPBE single point on a slab, with a search for lower electronic states, 2 runs (112 to 132 atoms): 39 to 57 s each on 16 vCPUs (AMD EPYC).", "rev-vdW-DF2 force constants of an adsorbate by finite differences in the DFT code, 4 runs (132 atoms): 598 to 927 s each on 16 vCPUs (AMD EPYC)."]}